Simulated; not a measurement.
{"formula": "SrPd4SbP2", "space_group": "P4/mmm", "property": "electric field gradients and quadrupole couplings", "method": {"name": "r²SCAN", "program": "dft", "known_error": "In our tests on 74 crystals, 83 quadrupole couplings of various elements lay typically 10% from the measured ones, and within 25% four times in five, though small ones can be far off."}, "notes": ["The gradients are for atoms at rest. Vzz is the tensor's principal value of largest size. A coupling is the size of eQVzz/h, for the isotope's tabulated quadrupole moment Q (Stone, IAEA, INDC(NDS)-0833, 2021).", "Spin–orbit coupling is left out, which can move the gradients at and beside Sb. In our tests it moved some heavy elements' by next to nothing, and Bi's in Bi₂Se₃ by over half."], "caution": "Some of these results are doubtful; see the notes after them.", "structure": {"cell": {"a": 4.311, "c": 7.91}, "sites": [["Sr", "1a", 0, 0, 0], ["Pd", "4i", 0, 0.5, 0.2975], ["Sb", "1b", 0, 0, 0.5], ["P", "2h", 0.5, 0.5, 0.1433]], "relaxed_in": "r²SCAN", "starting_structure": "a calculated one from the Alexandria database"}, "values": {"sites": {"Sr": {"Vzz_1e21_V_per_m2": -2.13, "asymmetry": 0.0, "isotope": "87Sr", "quadrupole_coupling_size_MHz": 15.7, "highest_NQR_line_MHz": 2.61}, "Pd": {"Vzz_1e21_V_per_m2": null}, "Sb": {"Vzz_1e21_V_per_m2": 6.89, "asymmetry": 0.0, "Vzz_axis": "along c", "isotope": "121Sb", "quadrupole_coupling_size_MHz": 90.5, "highest_NQR_line_MHz": 27.1}, "P": {"Vzz_1e21_V_per_m2": 5.46, "asymmetry": 0.0}}}, "ground_state": {"method": "r²SCAN", "program": "dft", "energy_above_hull_meV_per_atom": 39, "magnetic_order": "none"}, "notes_on_the_results": {"notes": ["In 10²¹ V/m², Vzz comes out as −5.75 (asymmetry 0.27) at Pd. That isn't given as a value, since it's what is left of large parts that cancel, on which our codes have disagreed.", "By Löwdin's projections, Sb's p orbital along the axis of Vzz holds 1.07 electrons, and the two across it 1.16 each on average. These counts move charge from anions to cations, so they compare only between sites with like neighbours, and to about 0.03 electron. In our tests an imbalance of under 0.2 electron followed the gradient poorly.", "At Sr and P, a coarser mesh of k-points may change the gradient by up to a quarter, or by 0.04 × 10²¹ V/m² where it is small."]}, "run_times": {"this_property": ["r²SCAN single point with electric field gradients (8 atoms, 2,700 k-points): 14 s on 16 vCPUs (AMD EPYC).", "r²SCAN single point with electric field gradients (8 atoms, 1,280 k-points): 24 s on 4 vCPUs (AMD EPYC).", "r²SCAN single point (8 atoms, 576 k-points): 21 s on 4 vCPUs (AMD EPYC).", "Together these used 6.7 vCPU-minutes."]}}